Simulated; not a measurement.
{"formula": "Zr3TiMn8", "space_group": "P1", "property": "altermagnetism and spin splitting", "method": {"name": "r²SCAN", "program": "dft", "known_error": "Its classing of a given order agreed with a second analysis for all 137 antiferromagnets in our tests, so it is as sure as the calculated order and structure."}, "notes": ["The remaining notes are on the crystal's structure and ground state.", "A non-collinear magnetic order, of which none was calculated, may be lower.", "r²SCAN can give a metal moments that are too large, or that the real one lacks, and can choose the wrong order.", "r²SCAN's large moments on Mn made several metals' volumes over 5% too large in our tests."], "caution": "The crystal's structure or ground state is in some doubt; see the notes after the results.", "structure": {"cell": {"a": 5.143, "b": 5.15, "c": 8.856, "alpha": 88.88, "beta": 73.25, "gamma": 60.11}, "sites": [["Zr", "1a", 0, 0, 0], ["Zr", "1a", 0.0294, 0.5021, 0.5092], ["Zr", "1a", 0.2719, 0.3958, 0.1308], ["Ti", "1a", 0.2316, 0.8965, 0.6288], ["Mn", "1a", 0.1286, 0.4387, 0.8164], ["Mn", "1a", 0.1409, 0.9588, 0.3196], ["Mn", "1a", 0.6199, 0.4603, 0.8123], ["Mn", "1a", 0.6208, 0.9493, 0.8141], ["Mn", "1a", 0.6339, 0.699, 0.0676], ["Mn", "1a", 0.6347, 0.1976, 0.5688], ["Mn", "1a", 0.6463, 0.4492, 0.3207], ["Mn", "1a", 0.6475, 0.9367, 0.3227]], "relaxed_in": "r²SCAN", "starting_structure": "a calculated one from the Alexandria database"}, "values": {"is_altermagnet": false, "largest_spin_moment_within_a_sphere_μB": 3.25}, "ground_state": {"method": "r²SCAN", "program": "dft", "energy_above_hull_meV_per_atom": 25, "magnetic_order": "antiferromagnetic"}, "notes_on_the_results": {"notes": ["In the calculated order, spins are opposed in all of the Mn4–Mn6 pairs at 2.50 Å and in all of the Mn7–Mn8 pairs at 2.51 Å. An element's sites are numbered as they come in the structure. The real crystal's pattern can be another.", "It isn't an altermagnet, since a translation takes one spin's atoms to the other's, which makes the two spins' bands the same at every k-point. None of the orders that were searched is one.", "The remaining notes are on the crystal's structure and ground state.", "The crystal's relaxation began in space group R3m with 12 atoms in the primitive cell, and didn't keep that symmetry.", "Another structure of this formula, one from the Materials Project in space group P3m1, lies 23 meV per atom below the crystal.", "Against the structure on which the magnetic orders were first compared, the lowest one's relaxation strains the crystal by up to 1.4% and shifts atoms by up to 0.13 Å."]}}